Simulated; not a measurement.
{"formula": "Ba2YBiO6", "space_group": "C2/m", "property": "spin–orbit splittings at the band edges", "method": {"name": "r²SCAN with spin–orbit coupling", "program": "dft", "known_error": "In our tests on 11 semiconductors with no atom heavier than tellurium, r²SCAN's split-off energies were typically 5% under the measured ones (in Carrier and Wei, arXiv:cond-mat/0403409), while its gaps are usually too narrow, and its spin splittings have had only one test against measurement (Sakano et al., arXiv:1205.3005)."}, "notes": ["The bands, and so the gap, were made self-consistent with spin–orbit coupling, with no atom moved.", "The crystal has an inversion, which with time reversal keeps every level twofold, so no band's spins are split.", "Coordinates of k are in the reciprocal axes of the conventional cell.", "The remaining notes are on the crystal's structure and ground state.", "The gap in r²SCAN is typically 20 to 30% too narrow, by our tests."], "structure": {"cell": {"a": 10.509, "b": 6.069, "c": 6.102, "beta": 125.39}, "sites": [["Ba", "4i", 0.2494, 0, 0.7468], ["Y", "2a", 0, 0, 0], ["Bi", "2d", 0, 0.5, 0.5], ["O", "4i", 0.2578, 0, 0.2054], ["O", "8j", 0.0277, 0.2566, 0.286]], "relaxed_in": "r²SCAN", "starting_structure": "a guess, made by putting other elements into another crystal's structure, and relaxing or resizing it with learned potentials"}, "values": {"r²SCAN_gap_without_the_coupling_eV": 2.69, "r²SCAN_gap_with_the_coupling_eV": 2.73, "valence_top_at": "zone-boundary point k = (0.5, 0.5, −0.5)", "conduction_bottom_at": "zone-boundary point k = (1, 0, 0)", "valence_spin_splitting_meV": 0, "valence_spin_splitting_coefficient_α_eV_Å": 0, "conduction_spin_splitting_meV": 0, "conduction_spin_splitting_coefficient_α_eV_Å": 0}, "ground_state": {"method": "r²SCAN", "program": "dft", "energy_above_hull_meV_per_atom": 0, "magnetic_order": "none"}, "notes_on_the_results": {"notes": ["Without the coupling, neither edge is a threefold level that lies clear of the other bands, so no split-off energy is given."]}, "run_times": {"this_property": ["r²SCAN+SOC single point with band energies (10 atoms, 4×4×4 k-mesh, with a search for the band edges over many further k-points): 10 s on 16 vCPUs (AMD EPYC)."]}}